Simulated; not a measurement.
{"material": "Ti₂N on CdTe(001)", "family": "metallic compounds on III–V and II–VI semiconductors", "design": {"semiconductor": "CdTe", "face": "(001)", "contact": "Ti2N"}, "name": "Ti₂N on CdTe(001)", "semiconductor": "CdTe", "semiconductor_face": "(001)", "contact": "Ti2N", "contact_structure": "relaxed from COD 1100031", "contact_space_group": "P4_2/mnm", "spin": "none, so any magnetic order is left out", "terminating_element": null, "segregated_element": null, "method": "Periodic cells of alternating semiconductor and contact, each with two interfaces and its own orientation of the contact, which takes the strain. The learned potential PET-MAD chose each cell's endings and arrangement. Our DFT code then relaxed all but the semiconductor's middle in r²SCAN (PAW, 480 eV). A barrier joins r²SCAN's Fermi level to the bulk's HSE06 band edges through the electrostatic potential in that middle, with spin–orbit coupling in the valence edge. It and the interface energy are means of the cell's two interfaces. The interface energy is against the bulk semiconductor and the strained contact, whose strain energy is the learned potential's, at the chemical potentials given, which are in the middle of any range that is left free, and against the pure element for any added atoms. That with no reservoir has each cell at the potentials that favour it least, of those that the two crystals allow. A relaxation has settled once its forces are under 0.12 eV/Å and the next step promises under 0.03 eV, or once they are under 0.35 eV/Å and two steps have gained under 0.03 eV.", "check_against_measurements": {"summary": "This method failed its comparison with measurements on such contacts. Against 47 published barriers of cleanly laid contacts on III–V crystals, nearly all pure metals and two on an antimony-covered face, it was 0.30 eV off (root mean square), and 0.19 eV too low on average. The difference between two contacts on one crystal was 0.22 eV off, which is worse than the 0.17 eV of predicting none, though the difference between two semiconductors under one metal did beat that. These compounds, the ordered alloys and interface energies are unchecked. So these values are this method's, and aren't known to be a real contact's.", "properties": {}}, "notes": ["with one cell, the barrier is that of the arrangement found, and another search could give a different one", "every interface is clean and at 0 K; the search lets the outer 3 to 4 Å of each crystal mix, which for a reactive metal can take up most or all of the contact, as that may be only 11 Å thick", "the search is short and can miss the lowest arrangement, and the barriers have no image lowering or band bending", "the k-mesh is shifted to leave out the zone's centre, so states at a band's very edge aren't sampled; a negative barrier means that the Fermi level lies in the band, and its size is rough", "VASP supplied the band edges' small steps from the k-mesh to the true extrema, and the spin–orbit shift", "the comparison with measurements above has no II–VI crystal; in a separate one, electron barriers on ZnS, ZnTe and CdTe were nearly 0.4 eV too low"], "caution": "Some of these results are doubtful; see the notes after them.", "electron_barrier_eV": -0.08, "hole_barrier_eV": 1.33, "hse06_band_gap_eV": 1.24, "interface_energy_J_per_m2": 1.42, "interface_energy_with_no_reservoir_J_per_m2": 2.09, "values_are": "means over the cells", "cells_without_a_result": 0, "barrier_standard_error_eV": 0.14, "barrier_standard_error_is": "from the 0.14 eV by which such a contact's cells usually scatter", "chemical_potentials_against_the_elements_eV": {"Cd": -0.57, "Te": -0.57, "Ti": -1.1, "N": -2.2}, "cells": [{"contact_face": "(100)", "contact_strains_percent": [2.3, -6.0], "area_angstrom2": 86.1, "formula": "Cd28N32Te33Ti60", "electron_barrier_eV": -0.08, "hole_barrier_eV": 1.33, "interface_energy_J_per_m2": 1.42, "rough_electron_barriers_at_the_semiconductors_upper_and_lower_faces_from_the_field_in_its_middle_eV": [0.03, -0.19], "k_mesh": [4, 4, 1], "largest_force_eV_per_angstrom": 0.093, "relaxation_settled": true, "thickest_mixed_layer_angstrom": 0.0, "contact_atoms": 92, "contact_atoms_over_3.6_angstrom_from_the_semiconductors": 65, "structure_from_the_learned_potential": {"lattice_angstrom": [[9.278, 0.0, 0.0], [0.0, 9.278, 0.0], [-2.795, 1.44, 39.052]], "species": ["Ti", "Ti", "Ti", "Ti", "Ti", "Ti", "Ti", "Ti", "Ti", "Ti", "Ti", "Ti", "N", "N", "N", "N", "N", "N", "N", "Ti", "Ti", "Ti", "Ti", "Ti", "Ti", "Te", "Te", "Te", "Te", "Cd", "Cd", "Cd", "Cd", "Te", "Te", "Te", "Te", "Cd", "Cd", "Cd", "Cd", "Te", "Te", "Te", "Te", "Cd", "Cd", "Cd", "Cd", "Te", "Te", "Te", "Te", "Cd", "Cd", "Cd", "Cd", "Te", "Te", "Te", "Te", "Cd", "Cd", "Cd", "Cd", "Te", "Te", "Te", "Te", "Cd", "Cd", "Cd", "Cd", "Te", "Te", "Te", "Te", "Cd", "Cd", "Cd", "Cd", "Te", "Te", "Te", "Te", "Te", "Ti", "Ti", "Ti", "Ti", "Ti", "Ti", "N", "N", "N", "N", "N", "N", "N", "Ti", "Ti", "Ti", "Ti", "Ti", "Ti", "Ti", "Ti", "Ti", "Ti", "Ti", "Ti", "N", "N", "N", "N", "N", "N", "Ti", "Ti", "Ti", "Ti", "Ti", "Ti", "Ti", "Ti", "Ti", "Ti", "Ti", "Ti", "N", "N", "N", "N", "N", "N", "Ti", "Ti", "Ti", "Ti", "Ti", "Ti", "Ti", "Ti", "Ti", "Ti", "Ti", "Ti", "N", "N", "N", "N", "N", "N"], "cartesian_positions_angstrom": [[6.77, 8.071, -15.896], [6.766, 3.439, -15.868], [0.581, 3.373, -15.847], [3.679, 8.062, -15.849], [0.597, 8.048, -15.843], [3.667, 3.428, -15.821], [5.242, 5.732, -14.99], [5.21, 1.085, -14.993], [8.262, 1.063, -15.003], [8.4, 5.706, -14.933], [2.179, 1.036, -14.931], [2.051, 5.657, -14.902], [6.743, 2.265, -14.174], [6.785, 6.902, -14.169], [3.73, 6.876, -14.122], [0.548, 4.494, -14.104], [0.54, 1.964, -14.103], [3.69, 2.276, -14.085], [0.583, 7.081, -14.013], [8.369, 3.261, -13.449], [5.282, 7.927, -13.398], [1.976, 3.208, -13.385], [8.235, 7.966, -13.397], [5.256, 3.28, -13.369], [2.212, 7.824, -13.312], [6.983, 4.78, -11.511], [6.836, 0.193, -11.5], [2.23, 0.56, -11.449], [2.521, 5.144, -11.438], [0.156, 4.541, -9.913], [4.502, 9.235, -9.781], [9.217, 9.199, -9.807], [4.72, 4.588, -9.708], [9.29, 6.877, -8.247], [9.269, 2.289, -8.232], [4.665, 6.958, -8.168], [4.644, 2.277, -8.158], [6.985, 2.324, -6.526], [7.008, 6.965, -6.535], [2.294, 2.32, -6.533], [2.314, 6.959, -6.542], [6.959, 4.639, -4.92], [6.959, 9.278, -4.92], [2.32, 4.639, -4.92], [2.32, 9.278, -4.92], [0.0, 0.0, -3.28], [0.0, 4.639, -3.28], [4.639, 0.0, -3.28], [4.639, 4.639, -3.28], [0.0, 2.32, -1.64], [0.0, 6.959, -1.64], [4.639, 2.32, -1.64], [4.639, 6.959, -1.64], [2.32, 6.959, 0.0], [2.32, 2.32, 0.0], [6.959, 6.959, 0.0], [6.959, 2.32, 0.0], [2.32, 9.278, 1.64], [2.32, 4.639, 1.64], [6.959, 9.278, 1.64], [6.959, 4.639, 1.64], [4.639, 4.639, 3.28], [4.639, 0.0, 3.28], [9.278, 4.639, 3.28], [9.278, 0.0, 3.28], [4.639, 6.959, 4.92], [4.639, 2.32, 4.92], [9.278, 6.959, 4.92], [9.278, 2.32, 4.92], [6.961, 2.344, 6.586], [6.956, 6.952, 6.58], [2.322, 2.35, 6.496], [2.325, 6.942, 6.509], [2.302, 0.014, 8.069], [2.331, 4.636, 8.129], [6.969, 9.281, 8.279], [6.912, 4.648, 8.311], [4.559, 9.203, 9.737], [0.047, 4.702, 9.796], [0.081, 0.021, 9.81], [4.542, 4.512, 9.904], [0.311, 2.371, 11.394], [0.568, 7.016, 11.427], [4.198, 6.952, 11.432], [4.247, 2.147, 11.535], [6.956, 5.303, 12.715], [2.447, 7.324, 13.714], [2.291, 2.666, 13.774], [5.516, 7.319, 13.833], [8.547, 7.236, 13.844], [5.497, 2.73, 13.877], [8.738, 2.66, 13.932], [0.886, 3.941, 14.571], [0.883, 8.123, 14.583], [7.072, 8.344, 14.59], [0.896, 1.4, 14.595], [3.937, 8.349, 14.596], [3.955, 3.686, 14.618], [7.084, 3.562, 14.774], [2.351, 0.224, 15.405], [8.696, 0.222, 15.414], [2.466, 4.855, 15.428], [8.576, 4.874, 15.454], [5.526, 4.889, 15.449], [5.515, 0.214, 15.45], [3.969, 7.143, 16.319], [3.969, 2.497, 16.326], [0.902, 2.53, 16.333], [0.876, 7.134, 16.342], [7.058, 7.17, 16.378], [7.061, 2.459, 16.399], [8.636, 1.355, 17.188], [8.606, 6.011, 17.208], [5.503, 1.342, 17.203], [5.516, 6.015, 17.192], [2.423, 1.364, 17.173], [2.424, 6.007, 17.186], [7.077, 0.24, 18.06], [7.061, 4.895, 18.061], [3.957, 0.245, 18.037], [3.97, 4.894, 18.041], [0.884, 0.232, 18.04], [0.88, 4.896, 18.056], [8.621, 2.56, 18.915], [8.607, 7.192, 18.933], [5.515, 2.559, 18.91], [5.519, 7.193, 18.923], [2.422, 2.562, 18.908], [2.426, 7.197, 18.91], [7.067, 3.68, 19.772], [7.065, 8.319, 19.78], [3.97, 3.686, 19.762], [3.97, 8.317, 19.763], [0.88, 3.688, 19.773], [0.882, 8.313, 19.775], [8.62, 0.167, 20.622], [8.608, 4.808, 20.632], [5.515, 0.161, 20.619], [5.521, 4.806, 20.623], [2.424, 0.168, 20.612], [2.426, 4.811, 20.627], [7.073, 2.464, 21.479], [7.068, 7.129, 21.516], [3.972, 2.47, 21.466], [3.985, 7.112, 21.486], [0.872, 2.478, 21.496], [0.863, 7.115, 21.509], [8.608, 1.362, 22.351], [8.602, 6.002, 22.375], [5.534, 1.356, 22.32], [5.53, 6.005, 22.355], [2.42, 1.367, 22.328], [2.418, 6.012, 22.34]]}, "structure_relaxed_in_r2scan": {"lattice_angstrom": [[9.278, 0.0, 0.0], [0.0, 9.278, 0.0], [-2.807, 1.497, 39.005]], "species": ["Ti", "Ti", "Ti", "Ti", "Ti", "Ti", "Ti", "Ti", "Ti", "Ti", "Ti", "Ti", "N", "N", "N", "N", "N", "N", "N", "Ti", "Ti", "Ti", "Ti", "Ti", "Ti", "Te", "Te", "Te", "Te", "Cd", "Cd", "Cd", "Cd", "Te", "Te", "Te", "Te", "Cd", "Cd", "Cd", "Cd", "Te", "Te", "Te", "Te", "Cd", "Cd", "Cd", "Cd", "Te", "Te", "Te", "Te", "Cd", "Cd", "Cd", "Cd", "Te", "Te", "Te", "Te", "Cd", "Cd", "Cd", "Cd", "Te", "Te", "Te", "Te", "Cd", "Cd", "Cd", "Cd", "Te", "Te", "Te", "Te", "Cd", "Cd", "Cd", "Cd", "Te", "Te", "Te", "Te", "Te", "Ti", "Ti", "Ti", "Ti", "Ti", "Ti", "N", "N", "N", "N", "N", "N", "N", "Ti", "Ti", "Ti", "Ti", "Ti", "Ti", "Ti", "Ti", "Ti", "Ti", "Ti", "Ti", "N", "N", "N", "N", "N", "N", "Ti", "Ti", "Ti", "Ti", "Ti", "Ti", "Ti", "Ti", "Ti", "Ti", "Ti", "Ti", "N", "N", "N", "N", "N", "N", "Ti", "Ti", "Ti", "Ti", "Ti", "Ti", "Ti", "Ti", "Ti", "Ti", "Ti", "Ti", "N", "N", "N", "N", "N", "N"], "cartesian_positions_angstrom": [[6.78, 8.053, -15.864], [6.771, 3.417, -15.856], [0.595, 3.374, -15.831], [3.677, 8.044, -15.816], [0.606, 8.008, -15.809], [3.676, 3.402, -15.806], [5.249, 5.749, -15.013], [5.23, 1.101, -15.02], [8.289, 1.088, -15.029], [8.4, 5.696, -14.948], [2.174, 1.06, -14.946], [2.06, 5.657, -14.914], [6.755, 2.24, -14.149], [6.78, 6.86, -14.146], [3.752, 6.834, -14.088], [0.548, 4.487, -14.104], [0.546, 1.971, -14.065], [3.72, 2.257, -14.053], [0.577, 7.05, -13.972], [8.378, 3.257, -13.412], [5.294, 7.926, -13.378], [1.996, 3.207, -13.356], [8.227, 7.93, -13.363], [5.281, 3.262, -13.35], [2.224, 7.784, -13.28], [6.942, 4.814, -11.51], [6.839, 0.223, -11.499], [2.248, 0.594, -11.507], [2.498, 5.203, -11.455], [0.133, 4.536, -9.984], [4.497, 9.228, -9.83], [9.249, 9.204, -9.865], [4.684, 4.608, -9.731], [9.28, 6.88, -8.262], [9.265, 2.291, -8.241], [4.648, 6.97, -8.152], [4.625, 2.278, -8.17], [6.971, 2.325, -6.558], [7.005, 6.969, -6.558], [2.281, 2.32, -6.556], [2.285, 6.96, -6.562], [6.959, 4.639, -4.92], [6.959, 9.278, -4.92], [2.32, 4.639, -4.92], [2.32, 9.278, -4.92], [0.0, 0.0, -3.28], [0.0, 4.639, -3.28], [4.639, 0.0, -3.28], [4.639, 4.639, -3.28], [0.0, 2.32, -1.64], [0.0, 6.959, -1.64], [4.639, 2.32, -1.64], [4.639, 6.959, -1.64], [2.32, 6.959, 0.0], [2.32, 2.32, 0.0], [6.959, 6.959, 0.0], [6.959, 2.32, 0.0], [2.32, 9.278, 1.64], [2.32, 4.639, 1.64], [6.959, 9.278, 1.64], [6.959, 4.639, 1.64], [4.639, 4.639, 3.28], [4.639, 0.0, 3.28], [9.278, 4.639, 3.28], [9.278, 0.0, 3.28], [4.639, 6.959, 4.92], [4.639, 2.32, 4.92], [9.278, 6.959, 4.92], [9.278, 2.32, 4.92], [6.958, 2.315, 6.603], [6.953, 6.938, 6.598], [2.321, 2.341, 6.525], [2.324, 6.923, 6.534], [2.325, -0.004, 8.088], [2.339, 4.623, 8.154], [6.982, 9.257, 8.285], [6.91, 4.624, 8.288], [4.576, 9.142, 9.789], [0.025, 4.661, 9.824], [0.099, -0.027, 9.852], [4.566, 4.473, 9.952], [0.343, 2.332, 11.389], [0.531, 6.961, 11.431], [4.19, 6.891, 11.46], [4.277, 2.104, 11.539], [6.97, 5.275, 12.736], [2.451, 7.317, 13.74], [2.284, 2.66, 13.776], [5.52, 7.306, 13.857], [8.525, 7.254, 13.856], [5.482, 2.774, 13.87], [8.756, 2.666, 13.93], [0.895, 3.923, 14.575], [0.885, 8.158, 14.555], [7.052, 8.388, 14.56], [0.889, 1.4, 14.606], [3.938, 8.367, 14.594], [3.942, 3.686, 14.621], [7.093, 3.575, 14.808], [2.341, 0.218, 15.437], [8.684, 0.207, 15.462], [2.438, 4.809, 15.522], [8.612, 4.86, 15.467], [5.505, 4.887, 15.462], [5.518, 0.174, 15.512], [3.967, 7.13, 16.319], [3.978, 2.488, 16.328], [0.891, 2.508, 16.358], [0.868, 7.157, 16.33], [7.064, 7.159, 16.373], [7.048, 2.447, 16.392], [8.634, 1.379, 17.201], [8.604, 6.037, 17.205], [5.492, 1.367, 17.219], [5.521, 6.035, 17.192], [2.421, 1.388, 17.178], [2.417, 6.04, 17.198], [7.074, 0.302, 18.078], [7.066, 4.957, 18.115], [3.95, 0.311, 18.085], [3.974, 4.958, 18.089], [0.881, 0.282, 18.088], [0.869, 4.967, 18.093], [8.609, 2.612, 18.901], [8.604, 7.25, 18.906], [5.518, 2.617, 18.896], [5.516, 7.259, 18.88], [2.418, 2.619, 18.883], [2.423, 7.255, 18.888], [7.063, 3.696, 19.78], [7.063, 8.342, 19.754], [3.967, 3.702, 19.749], [3.968, 8.339, 19.753], [0.877, 3.706, 19.756], [0.873, 8.333, 19.771], [8.608, 0.155, 20.629], [8.614, 4.79, 20.637], [5.517, 0.146, 20.626], [5.513, 4.787, 20.631], [2.421, 0.139, 20.635], [2.422, 4.781, 20.637], [7.073, 2.437, 21.439], [7.064, 7.117, 21.446], [3.97, 2.445, 21.411], [3.982, 7.089, 21.421], [0.865, 2.454, 21.443], [0.861, 7.096, 21.453], [8.606, 1.373, 22.341], [8.603, 6.022, 22.345], [5.529, 1.364, 22.308], [5.524, 6.023, 22.326], [2.416, 1.377, 22.309], [2.415, 6.022, 22.314]]}}], "notes_on_the_results": {"notes": ["in cell 1 the two interfaces together are rich in the semiconductor's anions, as the search could choose among a face's endings and add atoms; a real contact with fewer to draw on could have another barrier", "at electron barriers under 0.12 eV the Fermi level is inside r²SCAN's own conduction band, whose electrons may hold the barrier up", "the search could add or remove atoms at the chemical potentials given, as if from a reservoir, and the interface energy includes what that gained; had the two crystals been their only source, with pure elements left over, the same cells would give 2.09 J/m², or less if those elements reacted in turn", "the calculated gap is 0.2 to 0.4 eV narrower than the measured one"]}, "run_times": ["structure search with the learned potential PET-MAD, 2 runs (81 to 153 atoms): 654 to 1,118 s each on 16 vCPUs (AMD EPYC).", "r²SCAN relaxation in our DFT code (153 atoms): 407 s on 16 vCPUs (Intel Xeon).", "r²SCAN single point in our DFT code (153 atoms): 770 s on 60 vCPUs (Intel Xeon)."]}